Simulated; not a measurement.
{"material": "amorphous Ge₄₆Te₂₈Se₂₆", "family": "selector and phase-change alloys", "design": {"base": "Ge", "second": "Se", "second_percent": 26, "third": "Te", "third_percent": 28, "fourth": null, "fourth_percent": 0}, "nominal_atomic_percent": {"Ge": 46.0, "Se": 26.0, "Te": 28.0}, "method": "A learned potential (a NEP) cooled 6 melts of about 100 atoms (starting temperature 1200 K) at 0.7 K/ps, under 0.3 GPa, and another, PET-MAD, annealed them. r²SCAN+rVV10 then relaxed each glass's atoms and volume at 0 K. The melts were cooled under a load, which was chosen to bring six trial glasses near their measured densities. So fast a quench leaves more disorder than a real glass has, and the composition may really crystallise or unmix. VASP then calculated the cells in r²SCAN+rVV10 at one k-point, without spin. A cell counts as relaxed if no force is over 0.15 eV/Å. A learned potential proposes how the ions follow a strain or a field, and directions in which it slides are pinned. That can leave one cell's modulus a fifth too high. The moduli are Voigt's averages, an upper bound. Neighbours are counted within 0.4 Å of the sum of their covalent radii but not across four-membered rings, and their means are over the atoms. The mean bond length averages each kind of bond's median. The formation energy is from the elements' crystals and molecules, whose runs had their own cutoff and k-meshes, with no correction. The electrons' responses are plain r²SCAN's. The spectrum is of independent electrons on a finer mesh, with the empty bands raised by HSE06's shift. Tauc's line is fitted where α is 100,000 to 400,000 per cm. The index is at 1550 nm, from that spectrum alone. The index leaves out the defects' absorption, below the Tauc gap or under 0.25 eV in r²SCAN. A nearly gapless cell's index can be a fifth from the others'.", "check_against_measurements": {"summary": "Against measurements on chalcogenide films and glasses, this method's mean error, and its root-mean-square error in a change, were: density 3% low and 4% (32 cases, and 1 with no value); Young's modulus 14% low and 20% (32 cases); index 7% high and 11% (18 cases); dielectric constant κ 4% high and 24% (8 cases, and 2 with no value); Tauc gap 22% low and 29% (27 cases). Over amorphous materials of all sorts, they were 1% high and 2% for 50 bond lengths, and 1% high and 13% for 53 coordination numbers. Between like materials the Tauc gap did no better than predicting no change. There were too few cases to judge dielectric constant κ. No formation energy or thermal conductivity was compared.", "properties": {"density": {"bar": "met", "least_change_taken_as_resolved": "10%"}, "Young's modulus": {"bar": "missed, with an error in a change of 20%, against a bar of 13% and 44% for predicting no change", "least_change_taken_as_resolved": "22%"}, "refractive index": {"bar": "missed, with an error in a change of 11%, against a bar of 3.5% and 22% for predicting no change", "least_change_taken_as_resolved": "13%"}, "mean bond length": {"bar": "missed, with an error in a change of 2.7% among films, against a bar of 2% and 22% for predicting no change", "least_change_taken_as_resolved": "4%"}, "mean coordination number": {"bar": "missed, with an error in a change of 13% (15% among films), against a bar of 10% and 69% for predicting no change", "least_change_taken_as_resolved": "17%"}}, "failed": {"Tauc gap, between like materials": "an error in a change of 29%, against a bar of 9% and 24% for predicting no change"}}, "remarks": ["Tauc's line is fitted to the cells' mean r²SCAN spectrum of independent electrons, raised by that much, where α is 100,000 to 400,000 cm⁻¹."], "density_g_per_cm3": {"mean": 5.089, "standard_error": 0.012, "cells": 6}, "youngs_modulus_gpa": {"mean": 27.006, "standard_error": 1.106, "cells": 6}, "refractive_index": {"mean": 4.155, "standard_error": 0.038, "cells": 4}, "static_dielectric_constant": {"mean": 24.373, "standard_error": 0.468, "cells": 3}, "tauc_gap_ev": {"mean": 0.602, "standard_error": 0.044, "cells": 4}, "mean_coordination": {"mean": 2.917, "standard_error": 0.014, "cells": 6}, "mean_bond_length_angstrom": {"mean": 2.589, "standard_error": 0.008, "cells": 6}, "formation_energy_ev_per_atom": {"mean": -0.038, "standard_error": 0.003, "cells": 6}, "reuss_lower_bound_on_youngs_modulus_gpa": 25.042, "neighbours": {"Ge": {"Ge": {"number": 0.717, "median_distance_angstrom": 2.545}, "Se": {"number": 1.33, "median_distance_angstrom": 2.466}, "Te": {"number": 1.471, "median_distance_angstrom": 2.708}}, "Se": {"Ge": {"number": 2.353, "median_distance_angstrom": 2.466}}, "Te": {"Ge": {"number": 2.417, "median_distance_angstrom": 2.708}, "Te": {"number": 0.036, "median_distance_angstrom": 2.843}}}, "spectrum": {"note": "Near and below the gap it includes the defect states that so fast a quench leaves.", "photon_energy_ev": [0.1, 0.6, 1.1, 1.6, 2.1, 2.6, 3.1, 3.6], "epsilon_2": [0.0, 0.685, 5.341, 8.421, 10.23, 11.937, 13.038, 13.62]}, "notes_on_the_results": {"remarks": ["Cell 4 gave no response to a field. Its Born charges missed their sum rule by over 0.1 e an atom, as a stalled run's can, and it is left out.", "HSE06's highest filled and lowest empty levels at Γ, which may be a defect's, lie 0.78, 0.54, 0.71, 0.75 eV apart in the cells. It puts the six levels on each side of the gap 0.32 eV further apart, on average, than r²SCAN does.", "The cells' own indices are 4.196, 4.192, 4.042, 4.206, and those cells' mean density is 5.102 g/cm³.", "These cells' mean spectrum absorbs at the index's wavelength (α is about 40,000 cm⁻¹), so that figure is the real part."]}, "run_times": ["melt and quench on a learned NEP in LAMMPS, and an anneal on PET-MAD-S 1.6, 6 runs (100 atoms): 1,208 to 1,600 s each on 4 vCPUs (AMD EPYC).", "r²SCAN+rVV10 relaxation in VASP, 6 runs (100 atoms): 541 to 1,213 s each on 16 vCPUs (AMD EPYC, Intel Xeon).", "r²SCAN response to a field in VASP, 4 runs (100 atoms): 2,054 to 5,029 s each on 16 vCPUs (AMD EPYC).", "r²SCAN+rVV10 force constants in VASP, 3 runs (100 atoms): 415 to 838 s each on 16 vCPUs (AMD EPYC, Intel Xeon).", "r²SCAN+rVV10 elastic constants in VASP, 6 runs (100 atoms): 673 to 1,305 s each on 16 vCPUs (AMD EPYC).", "HSE06 levels in VASP, 4 runs (100 atoms): 154 to 207 s each on 16 vCPUs (AMD EPYC).", "r²SCAN optical spectrum in VASP, 4 runs (100 atoms): 605 to 779 s each on 16 vCPUs (AMD EPYC)."]}